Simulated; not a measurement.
{"step": "HCl* → Cl* + H*", "covered_by": "Cl*, 15 in the cell, or 11.0 a nm²", "face": "γ-TiAl(110)", "about": "Part of a network of reactions for the thermal atomic layer deposition of TiAl on itself. The slab was cut from the crystal at rev-vdW-DF2's lattice (a = 2.808, c = 4.064 Å), and is 8.4 Å thick, with its lowest 57% of atoms held and Al outermost. Its indices are those of the usual four-atom cell, whose a is √2 times that one. In rev-vdW-DF2 it had the lowest surface energy, by only 1 to 3%, of 8 endings of 5 low-index faces that aren't polar, each in its smallest cell, at chemical potentials midway between those of the film's equilibria with its two neighbouring solids. In rev-vdW-DF2's tests of this slab with Cl, CO and an adatom, a finer k-mesh than the energies' moved an energy of adsorption by up to 0.02 eV (1.3%), a wider cell (where the site was the same) by 0.02 eV (1.4%), and more held layers by 0.09 eV (6.0%), where the percentages are of those energies' mean size. The film is taken to be this form of the crystal, though it may grow in another, or be amorphous. The clean slab has no moment in rev-vdW-DF2, but r²SCAN+rVV10 has a magnetic state that is 5 meV an atom lower, which isn't used.", "method": "Plane-wave PAW DFT in our DFT code. rev-vdW-DF2 made the structures and vibrations, from starts that learned potentials proposed, and r²SCAN+rVV10, optB88-vdW and RPBE are single points on those structures. optB88-vdW is close kin to rev-vdW-DF2, so their agreement shows little. RPBE has no dispersion, so it binds large fragments too weakly, to the slab and to each other. A star marks what is adsorbed. Energies are electronic, with no zero-point energy unless they say so. PET-MAD ran with D3 dispersion. The slab is Al48Ti36, with its lowest 48 atoms held, in a cell of 1.37 nm² by 25 Å, with a dipole correction. Its k-mesh is 2×2 shifted for structures and 3×3 for energies, which are extrapolated from a Gaussian smearing of 0.2 eV. Each energy had a search for lower electronic states. rev-vdW-DF2's also tested for a magnet, and the other methods have spin only where it found one. In a bond or a structure the slab's atoms are marked (s) and the layer's (l), and z is from the slab's highest atom under the layer alone. Atoms count as bonded within 1.22 times the sum of their covalent radii plus 0.1 Å, and hollows of different stacking aren't told apart. Wavenumbers are with the slab held still, so by the reduced mass the stretch of a bond to one of its atoms is too low, by up to about half where that atom is much the lighter. The layer is held still too, so the stretch of a heavy atom's bond to one of its light atoms can be several times too low. The layer's copies are spectators, and whatever the equation names is added to them. Every structure has that same count, which stay whole on the slab but are arranged anew, and its energy is taken against the layer alone, as its own search arranged it, which needn't be the lowest way. What is added can squeeze the spectators into the rest of a small cell, which can cost more than on a wide face at this coverage. Only a metal atom that is added, bare or in a complex, may bond to spectators, and not if one of its ligands is their like. Any other bond to one counts as another species, and so as another step. Whether such a layer would form, or last at a process's temperature, isn't tested here. Each reactant and product is at its lowest found, in a cell of its own with the whole layer.", "the_layer_alone_in_rev-vdW-DF2": {"copies_by_their_bonds": {"Cl to 2 Al": 5, "Cl to 1 Al": 4, "Cl to 2 Al and 1 Ti": 3, "Cl to 2 Al and 2 Ti": 3}, "it_rebuilds_the_face": "It moves atoms of the slab by up to about 1.5 Å."}, "search": "The learned potential PET-MAD began 18 scans and 40 guesses with the bonds half made, tried tops in 96 further arrangements of the spectators, and refined the lowest. DFT tried 3 of its lowest paths, and a lower one may exist. Moves between sites, of the spectators too, are taken to be faster than the step.", "known_errors": ["Against 15 barriers of small molecules on Ru, Rh, Ir and NiAl, derived from measurements (three are those of functionals that match molecular beams, one of them RPBE), the mean absolute error was 0.41 eV (46% of the mean size) in rev-vdW-DF2, 0.50 (55%) in r²SCAN+rVV10, 0.35 (39%) in optB88-vdW and 0.16 (18%) in RPBE. On average rev-vdW-DF2 put the 7 from the gas 0.56 eV (77%) too low, the 5 splittings on the surface 0.29 eV (31%) too low and the 3 recombinations 0.28 eV (22%) too high. In rev-vdW-DF2, 29 differences between them of over 0.2 eV (0.87 on average) were 58% off, and 86% had the right sign. So rev-vdW-DF2 missed our pass mark (0.2 eV and 25%, with differences under 50% off and 85% right in sign). RPBE met it. Trends between faces are barely tested. No measured case had a halogen, a precursor or a large ligand, or was on Mo or a silicide.", "That check is of clean faces. Among spectators only two values were checked, water's binding among O on Ru and CO's barrier to burning among O on Rh (with 0.44 of a layer, against the measured 0.5), and the mean absolute error was 0.18 eV (20% of the mean size) in rev-vdW-DF2, 0.33 (37%) in r²SCAN+rVV10, 0.18 (21%) in optB88-vdW and 0.27 (30%) in RPBE. These are too few for a pass.", "A lower arrangement may exist. A fragment that is no step's reactant has seldom had such a start.", "Of 161 random states and tops on covered faces, a search twice as long from another seed found one lower by over 0.1 eV for 29 (18%), by 1.12 eV at most, and only a higher one for 25. It found one for 1 of the 2 that had none.", "In 14 random cases with no spin in the narrower cells, VASP's r²SCAN+rVV10 gave the saddles' heights over their two ends within 0.008 eV of this program's on average (1.0% of their mean size), and 0.04 eV at worst."], "outcome": "The top is a saddle that was converged on DFT's forces, with a negative curvature along its mode. DFT relaxations from its two sides gave the structures before and after it. Those could stop at 0.05 eV/Å, so either may be a shelf and no true minimum.", "top_above_the_free_molecule_eV": {"covered": {"r²SCAN+rVV10": 0.32, "optB88-vdW": 0.31, "RPBE": 1.05, "signs": "agree"}, "clean": {"rev-vdW-DF2": -0.19, "r²SCAN+rVV10": -0.17, "optB88-vdW": -0.19, "RPBE": 0.14}}, "top_above_the_products_eV": {"covered": {"rev-vdW-DF2": 2.69, "r²SCAN+rVV10": 3.01, "optB88-vdW": 2.81, "RPBE": 2.76, "range": "0.32 eV, 11% of their mean size (0.32 eV without RPBE)"}, "clean": {"rev-vdW-DF2": 1.72, "r²SCAN+rVV10": 1.82, "optB88-vdW": 1.77, "RPBE": 1.58}}, "rise_of_the_top_from_the_clean_face_eV": {"r²SCAN+rVV10": 0.49, "optB88-vdW": 0.49, "RPBE": 0.9, "signs": "agree"}, "rates": {"about": "By transition-state theory, at kT/h over the highest in free energy of the top and the two sides, with no tunnelling, diffusion or count of equivalent paths. Where two fragments meet, a constant is per site, and is to be multiplied by both coverages. The adsorbate's atoms vibrate harmonically on a rigid slab, with imaginary modes and those under 50 cm⁻¹ raised to that, which understates the entropy of what is loosely bound. They leave out the layer's own vibrations and the entropy of its arrangements. The reactants apart have no energy here, so no rise to them is counted.", "°C": [200, 300, 400], "backward": {"rev-vdW-DF2_zero_point_change_to_the_top_eV": -0.1, "rev-vdW-DF2_prefactor_over_the_top_at_300_°C_per_s": "1.3e+13", "log10_rate_constant_per_s": {"rev-vdW-DF2": [-14.5, -9.6, -6.2], "r²SCAN+rVV10": [-18.0, -12.5, -8.6], "optB88-vdW": [-15.9, -10.8, -7.1], "RPBE": [-15.3, -10.3, -6.7], "range": [3.5, 2.9, 2.4], "range_without_RPBE": [3.5, 2.9, 2.4]}}}, "in_rev-vdW-DF2": {"apart": {"Cl*": "Cl to 2 Al", "H*": "H to 1 Al and 2 Ti"}, "along_the_path": {"before": {"eV_against_the_top_on_the_structures_mesh": -0.47, "parting_Cl1–H2_Å": 1.33, "bonded": "Cl to 1 Al"}, "top": {"eV_against_the_top_on_the_structures_mesh": 0.0, "parting_Cl1–H2_Å": 1.47, "bonded": "Cl to 1 Al"}, "after": {"eV_against_the_top_on_the_structures_mesh": -2.0, "parting_Cl1–H2_Å": 2.99, "bonded": "Cl to 1 Al; H to 1 Al and 2 Ti"}}, "at_the_top": {"bonds_to_the_slab_Å": {"Cl1–Al(s)": [2.44]}, "own_bonds_Å": {"Cl1–H2": 1.47}, "bader_charge_e": -0.34, "bader_charges_e": {"H2": 0.12}, "work_function_eV": {"the_layer_alone": 5.29, "with_it": 5.25}, "wavenumbers_cm-1": "557i 109 156 274 530 1203", "to_the_nearest_spectators_Å": ["Cl1–Cl(l) 3.23", "Cl1–Cl(l) 3.30", "Cl1–Cl(l) 3.33"], "structure_Å": "Cl1 0.00 0.00 1.30; H2 -0.98 -0.23 0.23; Al(s) 0.61 -0.21 -1.06; Cl(l) -1.31 2.45 -0.35; Cl(l) 0.03 -3.29 1.47; Cl(l) 1.40 3.02 1.57"}}, "notes": ["In rev-vdW-DF2 the reactant's state has a rearranged layer and slab, which by themselves lie 1.65 eV below those against which the top is taken. The path wasn't joined to it, so no energy or rate is taken from that state."], "doubts": ["Some of these results are doubtful; see the notes after them."], "notes_on_the_results": {"doubts": ["Cl*, with the layer, moves an atom of the slab by about 1.92 Å, so it doesn't simply lie on the face as that was cut.", "H*, with the layer, moves an atom of the slab by about 1.86 Å, so it doesn't simply lie on the face as that was cut.", "The top, with the layer, moves an atom of the slab by about 2.01 Å, so it doesn't simply lie on the face as that was cut.", "The layer itself may not last. In rev-vdW-DF2 a structure of it in which one of the slab's atoms left its site lay 3.26 eV lower, and was set aside."]}, "run_times": ["a search for a fragment's layers with the learned potential PET-MAD (108 atoms): 5,760 s on 16 vCPUs (AMD EPYC).", "anneals by molecular dynamics, and relaxations with a learned potential, and not DFT (99 atoms): 120 s on one shared H100.", "relaxations with a learned potential, and not DFT (99 atoms): 4 s on one shared H100.", "rev-vdW-DF2 relaxation of a slab in our DFT code, 8 runs (99 atoms): 130 to 425 s each on 16 vCPUs (AMD EPYC).", "rev-vdW-DF2 single point on a slab in our DFT code, with a search for lower electronic states, 5 runs (99 to 101 atoms): 22 to 690 s each on 16 vCPUs (AMD EPYC, Intel Xeon).", "a search for a fragment's poses with the learned potential PET-MAD (86 atoms): 251 s on 16 vCPUs (Intel Xeon).", "a search for a step's saddles with the learned potential PET-MAD, 2 runs (86 to 101 atoms): 1,265 to 3,871 s each on 16 vCPUs (AMD EPYC).", "a search for a fragment's poses among spectators with the learned potential PET-MAD (101 atoms): 1,586 s on 16 vCPUs (AMD EPYC).", "rev-vdW-DF2 search for a saddle and its ends in our DFT code, with the learned potential PET-MAD choosing the steps (101 atoms): 1,535 s on 16 vCPUs (Intel Xeon).", "r²SCAN+rVV10 single point on a slab in our DFT code, with a search for lower electronic states, 3 runs (99 to 101 atoms): 146 to 263 s each on 16 vCPUs (AMD EPYC).", "optB88-vdW single point on a slab in our DFT code, with a search for lower electronic states, 3 runs (99 to 101 atoms): 49 to 96 s each on 16 vCPUs (AMD EPYC).", "RPBE single point on a slab in our DFT code, with a search for lower electronic states, 3 runs (99 to 101 atoms): 52 to 91 s each on 16 vCPUs (AMD EPYC, Intel Xeon).", "rev-vdW-DF2 force constants of an adsorbate by finite differences in our DFT code (101 atoms): 224 s on 16 vCPUs (Intel Xeon)."]}